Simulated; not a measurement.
{"formula": "Sn2Ta2O7", "space_group": "Fd-3m", "property": "the gap in a hybrid whose exact exchange follows the crystal's screening at every distance", "method": {"name": "a range-separated dielectric-dependent hybrid, starting from the crystal as relaxed in r²SCAN", "program": "dft", "run_in": "DD-RSH-CAM with spin–orbit coupling", "in_general": "DD-RSH-CAM (Chen et al., 2018, Phys. Rev. Materials 2, 073803) has full exact exchange at short range, and at long range a share 1/ε∞, by r²SCAN. Elements beyond Ni bring spin–orbit coupling, except beside some lanthanides. Zero-point motion is omitted. On 37 semiconductors without O or Cu, at measured cells, its mean error was 0.16 eV, and plain HSE06's 0.22. Many oxides' gaps are 0.5 to 1 eV too wide. The DFT code gives the permittivity, the screening and the levels. Our own scripts fit the range, and find the band edges, taking levels between the k-mesh's points from a like hybrid of shorter range.", "caveats": ["Where a band edge is made of d levels whose shell isn't full, DD-RSH-CAM's gap can be far too wide: by 1 to 3 eV in the monoxides from MnO to NiO (Liu et al., 2020, J. Phys.: Condens. Matter 32, 015502). In our tests it is 0.7 eV too wide in TiO₂, whose shell is empty, and in LiCoO₂, whose cobalt has no moment, it is 6.5 eV where HSE06 gives 4.2."]}, "notes": ["The DFT code calculated the crystal as relaxed in r²SCAN, with no atom moved, and made its orbitals self-consistent in the dielectric-dependent hybrid DD-RSH-CAM. Here its share of exact exchange falls from 100% at short range to 14.1% at long range, and the rest is PBE's. The share is half way down when two electrons are 0.36 Å apart.", "The share at long range is the inverse of the electronic permittivity, which by perturbation theory in r²SCAN is 7.07.", "Where a band edge is made of d levels whose shell isn't full, DD-RSH-CAM's gap can be far too wide: by 1 to 3 eV in the monoxides from MnO to NiO (Liu et al., 2020, J. Phys.: Condens. Matter 32, 015502). In our tests it is 0.7 eV too wide in TiO₂, whose shell is empty, and in LiCoO₂, whose cobalt has no moment, it is 6.5 eV where HSE06 gives 4.2."], "values": {"band_gap_by_DD-RSH-CAM_in_eV": 2.54, "excess_of_the_least_direct_gap_over_the_band_gap_by_DD-RSH-CAM_in_eV": 0.04, "electronic_permittivity_by_r²SCAN": 7.07, "inverse_range_of_the_screening_in_Å⁻¹": 1.33}, "structure": {"origin_choice": 2, "cell": {"a": 10.629}, "sites": [["Sn", "16c", 0, 0, 0], ["Ta", "16d", 0.5, 0.5, 0.5], ["O", "8a", 0.125, 0.125, 0.125], ["O", "48f", 0.4377, 0.125, 0.125]], "relaxed_in": "r²SCAN", "starting_structure": "a calculated one from the Materials Project"}, "notes_on_the_results": {"notes": ["The inverse range, μ = 1.33 Å⁻¹, is fitted to the screening, as calculated at 1242 wavevectors in the random-phase approximation on r²SCAN's bands.", "Band gap in DD-RSH-CAM, with spin–orbit coupling: 2.54 eV, indirect, from L to Γ. The least direct gap is 2.58 eV, at L. Without the coupling the band gap is 2.58 eV."]}, "run_times": {"this_calculation": ["r²SCAN DFPT permittivity and Born charges with their ground state (22 atoms, 4×4×4 k-mesh, further k-points of its own for the field's response): 15 s on 16 vCPUs (AMD EPYC).", "RPA@r²SCAN dielectric matrix at one q-point with its ground state (22 atoms, 1 k-point, 1,252 empty bands, 150 eV screening cutoff): 21 s on 16 vCPUs (AMD EPYC).", "DD-RSH-CAM single point (22 atoms, 3×3×3 k-mesh): 26 s on 16 vCPUs (AMD EPYC).", "DD-RSH-CAM's screened stand-in single point with band energies (22 atoms, 3×3×3 k-mesh, bands at 3 k-points): 48 s on 16 vCPUs (AMD EPYC).", "r²SCAN+SOC single point with band energies (22 atoms, 3×3×3 k-mesh, with a search for the band edges over many further k-points): 7 s on 16 vCPUs (AMD EPYC).", "DD-RSH-CAM+SOC single point (22 atoms, 3×3×3 k-mesh): 2.8 min on 16 vCPUs (AMD EPYC).", "DD-RSH-CAM's screened stand-in+SOC single point with band energies (22 atoms, 3×3×3 k-mesh, bands at 1 k-point): 2.5 min on 32 vCPUs (AMD EPYC).", "Together these used 2.6 vCPU-hours."]}}